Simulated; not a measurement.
{"property": "how strain changes a hop's barrier", "host": "bixbyite Y2O3", "formula": "Y2O3", "defect": "an interstitial Zn", "symbol": "Zn_i", "method": "Plane-wave PAW DFT, in a supercell of 160 sites with one k-point away from Γ, Gaussian smearing of 0.01 eV and no symmetry, at 0 K and without vibrations, dispersion or spin–orbit coupling. The starts are the lowest form and the highest saddle of the lowest path for long-range travel that a search with elastic bands had found in r²SCAN, without strain and with an older build. r²SCAN relaxed the atoms to 0.005 eV/Å without strain, and to 0.01 at each strain of the series. The saddle, to twice those forces, came from a minimum-mode search that tested its curvature and order once but not its ends, and was mostly followed by relaxations across that mode and our own Newton steps along it. HSE06 and PBEsol each moved the atoms again, without strain. Each method has its own lattice and elastic constants, and its cutoff's middle is 570 eV in r²SCAN, 510 eV in HSE06 and 510 eV in PBEsol. Each relaxed cell was searched for lower electronic states. A strained one starts from the unstrained structure and magnetic order, so another form may come lower under strain. Dipoles come from the stress less the perfect supercell's, averaged over the defect's own symmetry. Charged formation energies have Kumagai and Oba's correction, with r²SCAN's static permittivity and its slope in the strain. Their dipoles take the band edge's own slope, in place of the program's estimated offset. A barrier is a plain difference of energies.", "known_error": "This kind missed its check against measurements. The main methods missed five measured migration volumes, all small, by 93% of their mean size on average. Only one was in a host with a gap, germanium, where r²SCAN has the right sign but over twice the size. No saddle's anisotropy was checked. A migration volume can depend on the supercell's size, mostly in oxides and Ge. In r²SCAN a larger supercell changed 13 of 77 migration volumes by over 10% and 0.5 Å³, with a median of 19% among those. Ten of them were among the 32 in oxides, and two among the five in Ge.", "definitions": "Strain and stress are positive in tension. The conventional cell's a lies along x and its b in the plane of x and y, and tensors are listed as xx, yy, zz, yz, xz and xy. The elastic dipole is minus the formation energy's slope in the strain, with the atoms' chemical potentials fixed. The relaxation volume is that energy's slope in the pressure, where 1 Å³ is 6.24 meV/GPa. It's the crystal's change of volume at a fixed number of sites. An atom's listed neighbours are only its nearest, and may leave out bonds that are over about a tenth longer. A charged defect's values depend on where its electrons go, and have the Fermi level tied to the valence band's top unless they name the conduction band. Where a strain splits either edge, dipoles and slopes take its mean. The barrier is the saddle's energy over the lowest form's, which needn't lie beside it, and leaves out the defect's formation. The migration dipole is the saddle's less the mean over the lowest form's orientations, and a positive migration volume means that pressure raises the barrier. Under biaxial strain the crystal is a film on the named plane with a free face, and under uniaxial stress a bar along the named direction with free sides, both by linear elasticity. Slopes are for the printed orientation under each equivalent plane or direction. The series takes at each sign the one that lowers the energy most, as if the defect could turn, and does so for the form and the saddle separately, so it gives the easiest copy of this hop, which needn't be enough for long-range travel. The barrier's slopes hold only while a strain splits the lowest form's orientations by less than kT.", "notes": ["This charge needn't be the stable one at a given Fermi level."], "host_crystal": {"space_group": "Ia-3", "a_b_c_Å": {"r²SCAN": [10.609, 10.609, 10.609], "HSE06": [10.587, 10.587, 10.587], "PBEsol": [10.544, 10.544, 10.544]}, "volume_per_atom_Å3": {"r²SCAN": 14.93, "HSE06": 14.83, "PBEsol": 14.65}, "bulk_modulus_GPa": {"r²SCAN": 149, "HSE06": 149, "PBEsol": 149}, "elastic_constants_in_r²SCAN_GPa": {"C11": 223, "C12": 112, "C44": 75}, "band_gap_eV": {"r²SCAN": 4.67, "HSE06": 5.69, "PBEsol": 4.12}, "gap_under_pressure_meV_per_GPa": {"r²SCAN": 27.2, "HSE06": 28.9, "PBEsol": 25.6}}, "lowest_form": {"charge": 2, "net_spin_μB": 0, "structure_in_r²SCAN": {"point_group_within_0.1_Å": "2", "in_words": "One Zn lies between the sites, with 4 O at 1.91 to 2.04 Å and 1 Y at 2.70 Å. The host's other largest moves are O by 0.30 Å and O by 0.30 Å.", "nearest_atoms_Å": ["Zn 0.00 0.00 0.00", "O -1.03 -1.14 1.13", "O 1.03 -1.14 -1.13", "O 1.30 1.07 1.16", "O -1.30 1.07 -1.16", "Y 0.00 2.70 0.00"]}, "Bader_charges_and_volumes_in_r²SCAN": "Zn +1.15 e and 9.5 Å³; the perfect host's O -1.47 e and 16.2 Å³; the perfect host's Y +2.21 e and 12.9 Å³", "elastic_dipole_eV": {"r²SCAN": [10.2, 9.5, 9.7, 0.0, -2.8, 0.0], "HSE06": [10.5, 9.8, 10.0, 0.0, -2.7, 0.0], "PBEsol": [10.0, 9.5, 9.5, 0.0, -2.7, 0.0]}, "relaxation_volume_Å3": {"r²SCAN": 10.5, "HSE06": 10.9, "PBEsol": 10.4}, "relaxation_volume_with_the_Fermi_level_at_the_conduction_band_Å3": {"r²SCAN": 19.2, "HSE06": 20.1, "PBEsol": 18.6}}, "saddle": {"charge": 2, "net_spin_μB": 0, "structure_in_r²SCAN": {"point_group_within_0.1_Å": "1", "in_words": "One Zn lies between the sites, with 3 O at 1.91 to 1.96 Å and 3 Y at 2.63 to 2.71 Å. The host's other largest moves are Y by 0.54 Å.", "nearest_atoms_Å": ["Zn 0.00 0.00 0.00", "O 0.45 -0.23 1.84", "O -1.81 -0.32 -0.52", "O 0.46 1.90 -0.19", "Y -1.19 -2.04 1.17", "Y -1.04 1.46 -1.98", "Y 2.30 1.05 0.98"]}, "Bader_charges_and_volumes_in_r²SCAN": "Zn +1.14 e and 10.3 Å³", "elastic_dipole_eV": {"r²SCAN": [8.4, 4.7, 7.2, -4.3, 2.9, 2.3], "HSE06": [8.7, 5.1, 7.5, -4.5, 2.9, 2.5], "PBEsol": [8.6, 5.2, 7.4, -4.3, 3.0, 2.3]}, "relaxation_volume_Å3": {"r²SCAN": 7.3, "HSE06": 7.7, "PBEsol": 7.6}, "relaxation_volume_with_the_Fermi_level_at_the_conduction_band_Å3": {"r²SCAN": 16.0, "HSE06": 16.9, "PBEsol": 15.8}}, "hop": {"largest_moves_between_its_ends": "Zn by (-1.0, 1.4, 1.2) Å", "barrier_eV": {"r²SCAN": 0.78, "HSE06": 0.85, "PBEsol": 0.74}, "migration_dipole_eV": {"r²SCAN": [-1.4, -5.1, -2.6, -4.3, 2.9, 2.3], "HSE06": [-1.4, -4.9, -2.5, -4.5, 2.9, 2.5], "PBEsol": [-1.1, -4.5, -2.3, -4.3, 3.0, 2.3]}, "migration_volume_Å3": {"r²SCAN": -3.3, "HSE06": -3.2, "PBEsol": -2.8}, "slopes_of_the_barrier": {"meV_per_%_of_biaxial_strain": {"(0 0 1)": {"r²SCAN": 39, "HSE06": 38, "PBEsol": 32}, "(0 1 0)": {"r²SCAN": -12, "HSE06": -9, "PBEsol": -12}, "(1 0 0)": {"r²SCAN": 63, "HSE06": 61, "PBEsol": 56}}, "meV_per_%_of_strain_under_uniaxial_stress": {"[1 1 0]": {"r²SCAN": -12, "HSE06": -14, "PBEsol": -15}, "[1 -1 0]": {"r²SCAN": 44, "HSE06": 45, "PBEsol": 40}, "[1 0 -1]": {"r²SCAN": 30, "HSE06": 31, "PBEsol": 30}, "[1 0 1]": {"r²SCAN": -39, "HSE06": -38, "PBEsol": -40}, "[0 1 -1]": {"r²SCAN": -27, "HSE06": -29, "PBEsol": -28}, "[0 1 1]": {"r²SCAN": 77, "HSE06": 78, "PBEsol": 74}}}, "classical_rates_with_an_assumed_prefactor_of_1e13_per_s": {"at_400_°C": {"log10_of_hops_per_s": {"r²SCAN": 7.2, "HSE06": 6.7, "PBEsol": 7.5}, "factor_at_1_GPa_of_pressure": {"r²SCAN": 1.4, "HSE06": 1.4, "PBEsol": 1.4}, "range_of_the_methods_in_decades": 0.8}}}, "agreement_of_the_methods": "Each of the defect's volumes and slopes has 3 methods. Of the 14 that aren't close to zero, they agree on every sign, and their range is a median 8% of the largest size.", "series_in_r²SCAN": {"hydrostatic_pressure": {"volume_change_%": [-1.5, 0.0, 1.5], "pressure_GPa": [2.31, 0.0, -2.16], "lowest_form": {"mean_distance_from_Zn_to_its_4_nearest_O_Å": [1.973, 1.975, 1.975]}, "saddle": {"mean_distance_from_Zn_to_its_3_nearest_O_Å": [1.906, 1.927, 1.948]}, "barrier_eV": [0.736, 0.778, 0.827]}, "biaxial_strain_on_(0 0 1)_unless_another_is_named": {"strain_%": [-2.0, -1.0, 0.0, 1.0, 2.0], "stress_GPa": [-4.7, -2.29, 0.0, 2.16, 4.2], "volume_change_per_unit_strain": 0.99, "lowest_form": {"plane": ["(1 0 0)", "(1 0 0)", null, "(0 1 0)", "(0 1 0)"], "mean_distance_from_Zn_to_its_4_nearest_O_Å": [1.969, 1.972, 1.975, 1.974, 1.973]}, "saddle": {"plane": ["(1 0 0)", "(1 0 0)", null, "(0 1 0)", "(0 1 0)"], "mean_distance_from_Zn_to_its_3_nearest_O_Å": [1.891, 1.907, 1.927, 1.928, 1.92]}, "barrier_eV": [0.649, 0.718, 0.778, 0.76, 0.72]}, "uniaxial_stress_along_[1 1 0]_unless_another_is_named": {"strain_%": [-1.0, 0.0, 1.0], "stress_GPa": [-1.81, 0.0, 1.76], "volume_change_per_unit_strain": 0.4, "lowest_form": {"direction": ["[1 0 1]", null, "[1 0 -1]"], "mean_distance_from_Zn_to_its_4_nearest_O_Å": [1.973, 1.975, 1.973]}, "saddle": {"direction": ["[0 1 1]", null, "[1 0 1]"], "mean_distance_from_Zn_to_its_3_nearest_O_Å": [1.925, 1.927, 1.934]}, "barrier_eV": [0.729, 0.778, 0.771]}}, "run_times": ["r²SCAN relaxation and search for lower states of the perfect supercell, in the DFT code (160 atoms): 117 s on 16 vCPUs (AMD EPYC).", "r²SCAN relaxation and search for lower states, in the DFT code (161 atoms): 634 s on 16 vCPUs (Intel Xeon).", "r²SCAN relaxations and searches for lower states under strain of the perfect supercell, in the DFT code, 6 runs (160 atoms): 205 to 466 s each on 16 vCPUs (AMD EPYC).", "r²SCAN relaxations and searches for lower states under strain, in the DFT code (161 atoms): 1,977 s on 16 vCPUs (AMD EPYC 9755).", "r²SCAN saddle search and search for lower states, in the DFT code (161 atoms): 893 s on 16 vCPUs (AMD EPYC 9755).", "r²SCAN saddle searches and searches for lower states under strain, in the DFT code (161 atoms): 1,667 s on 16 vCPUs (AMD EPYC).", "HSE06 relaxation and search for lower states of the perfect supercell, in the DFT code (160 atoms): 39 s on one H200.", "HSE06 relaxation and search for lower states, in the DFT code (161 atoms): 38 s on one H100.", "HSE06 saddle search and search for lower states, in the DFT code (161 atoms): 42 s on one H100.", "PBEsol relaxation and search for lower states of the perfect supercell, in the DFT code (160 atoms): 136 s on 8 vCPUs (AMD EPYC).", "PBEsol relaxation and search for lower states, in the DFT code (161 atoms): 324 s on 8 vCPUs (Intel Xeon).", "PBEsol saddle search and search for lower states, in the DFT code (161 atoms): 192 s on 8 vCPUs (Intel Xeon)."]}